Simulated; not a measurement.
{"formula": "NaDyNiWO6", "space_group": "P2_1", "property": "effective masses", "method": {"name": "r²SCAN+U without spin–orbit coupling or phonons, as the bare bands' conductivity masses, averaged over each edge's carriers at 300 K", "program": "Our DFT code and BoltzTraP2 26.3.1"}, "notes": ["A carrier's mass is the harmonic mean over directions.", "The distance to the next band is the least at one k-point, among the states within 0.1 eV of the edge.", "Spin–orbit coupling on its heavy atoms can change the masses markedly.", "Real 4f levels, which are left out, can lie within the gap, and then take the place of a band edge.", "The moments are held in their order, which a real crystal may have lost at 300 K. Another order, even of nearly the same energy, can halve or double a heavy mass.", "Values are capped at 50 mₑ. A heavier mass is only rough, and the interpolation's noise can make it far too light.", "These masses can depend strongly on the U, and with the same U two codes differed by a quarter in one of our tests. Real carriers in such a crystal may hop as small polarons, which are left out.", "The remaining notes are on the crystal's structure and ground state.", "Dy is calculated as trivalent, with its 4f electrons held in the core, so their moment and levels are left out. Its PAW file is pslibrary's, regenerated with an added f projector that was set by agreement with VASP.", "In our tests on oxides of divalent Mn or Ni, the gap in r²SCAN with a U was mostly too narrow, by up to 1.8 eV.", "With spin–orbit coupling a gap in r²SCAN+U is usually too narrow, so it needn't be nearer the real one than the gap without.", "The ground state's values with spin–orbit coupling are our DFT code's without it, plus the changes that VASP finds in r²SCAN+U, since our DFT code can't add it with our PAW files that hold 4f electrons in the core.", "r²SCAN+U can choose the wrong magnetic order, or give one to a crystal that really has none."], "caution": "Some of these results are doubtful; see the notes after them.", "structure": {"cell": {"a": 5.314, "b": 5.496, "c": 7.741, "beta": 90.12}, "sites": [["Na", "2a", 0.2459, 0, 0.0015], ["Dy", "2a", 0.2653, 0.1027, 0.5007], ["Ni", "2a", 0.25, 0.5434, 0.7502], ["W", "2a", 0.2395, 0.5385, 0.2342], ["O", "2a", 0.0544, 0.2189, 0.7792], ["O", "2a", 0.0746, 0.2384, 0.2166], ["O", "2a", 0.1454, 0.5049, 0.4953], ["O", "2a", 0.3293, 0.568, 0.0092], ["O", "2a", 0.4401, 0.8175, 0.3139], ["O", "2a", 0.466, 0.8428, 0.687]], "relaxed_in": "r²SCAN+U (U = 2.4 eV on Ni and 3 eV on W)", "starting_structure": "a calculated one from the Open Quantum Materials Database"}, "values": {"electron_mass_mₑ": 11, "electron_masses_by_direction_mₑ": {"along b": 4.1, "at 20° from [101]": 42, "along [10−1]": "over 50"}, "electron_density_of_states_mass_mₑ": 11, "effective_density_of_conduction_states_at_300_K_per_cm3": 9.7e+20, "distance_to_the_next_conduction_band_of_its_spin_eV": 0.0, "hole_mass_mₑ": 5.9, "hole_masses_by_direction_mₑ": {"at 4° from the normal to the ab plane": 3.2, "along b": 8.9, "at 4° from a": 13}, "hole_density_of_states_mass_mₑ": 6.1, "effective_density_of_valence_states_at_300_K_per_cm3": 3.8e+20, "distance_to_the_next_valence_band_of_its_spin_eV": 0.0}, "ground_state": {"method": "r²SCAN+U", "program": "our DFT code", "energy_above_hull_meV_per_atom": 2, "magnetic_order_without_4f_moments": "antiferromagnetic"}, "notes_on_the_results": {"notes": ["Electrons: 4.12 mₑ along b, 42.5 at 20° from [101] and 110 along [10−1], with a harmonic mean of 10.9. Their density-of-states mass, with all bands and valleys, is 11.4 mₑ. At the edge's own wavevector, the next band of its spin lies 0.05 eV higher. Among the states within 0.1 eV of the edge, that vertical distance falls to zero.", "The magnetic cell is twice as large as the crystal's primitive cell. That folds the bands, so the next band can be the same one, brought from another wavevector.", "The remaining notes are on the crystal's structure and ground state.", "The ground state's band edges weren't searched for again with spin–orbit coupling, so its gap with that may be too wide."], "on_the_method": {"known_error": "We have no test on magnets or on bands as narrow as its electrons' and holes', whose masses depend strongly on the functional and the U, and whose real carriers often hop as small polarons."}}, "run_times": {"this_property": ["Our DFT code, r²SCAN+U single point with band energies, 7 runs (40 atoms, 96 k-points, spin-polarised): from 2.1 min (bands at 39 k-points) to 6.3 min (bands at 256 k-points) on 16 vCPUs (AMD EPYC), summing to 29 min.", "BoltzTraP2, band interpolation and Boltzmann transport (40 atoms, 32 bands, 371 irreducible k-points): 10 s on 4 vCPUs (AMD EPYC).", "Together these used 7.8 vCPU-hours."]}}